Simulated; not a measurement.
{"formula": "Y2Al2Ge3", "space_group": "C2/m", "property": "Bader charges", "method": {"name": "r²SCAN, with Bader's analysis of the density", "program": "our DFT code", "known_error": "In our tests on over 100 crystals, our DFT code's and VASP's mean charges of an element differed by 0.01 e in the median, and by about 0.3 e at most, in perchlorates, where our DFT code's match a calculation with all the electrons."}, "notes": ["Sites are numbered by element in the order of the structure's list, and are given only where an element's atoms differ by 0.05 e or more.", "A Bader charge is not an oxidation state: in a salt it's usually smaller, and in an alloy it also counts how the atoms share the space.", "Our own script averages the atoms' charges, and gives any maximum of the density on a bond between two like atoms of a non-metal or metalloid to those atoms.", "Electrons between the atoms, as in an electride, count as an atom's unless the density has a maximum there."], "values": {"mean_charges_e": {"Y": 1.64, "Al": 1.61, "Ge": -2.17}, "charges_of_unlike_sites_e": {"Al1": 1.68, "Al2": 1.55, "Ge1": -2.53, "Ge2": -2.28, "Ge3": -1.71}, "mean_basin_volumes_Å3": {"Y": 16.4, "Al": 9.6, "Ge": 32.4}}, "structure": {"cell": {"a": 15.188, "b": 4.14, "c": 11.737, "beta": 126.07}, "sites": [["Y", "4i", 0.1018, 0, 0.4511], ["Y", "4i", 0.2302, 0, 0.8347], ["Al", "4i", 0.0914, 0, 0.163], ["Al", "4i", 0.4525, 0, 0.1864], ["Ge", "4i", 0.1157, 0, 0.9674], ["Ge", "4i", 0.3371, 0, 0.6823], ["Ge", "4i", 0.4154, 0, 0.3738]], "relaxed_in": "r²SCAN", "starting_structure": "a calculated one from the Alexandria database"}, "ground_state": {"method": "r²SCAN", "program": "our DFT code", "energy_above_hull_meV_per_atom": 16, "magnetic_order": "none"}, "run_times": {"this_property": ["Our DFT code, r²SCAN single point with Bader charges (14 atoms, 300 k-points): 17 s on 16 vCPUs (AMD EPYC)."]}}